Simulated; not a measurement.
{"formula": "Mn6RuPt", "space_group": "P4/mmm", "property": "magnetic ground state among collinear orders", "method": {"name": "r²SCAN", "program": "dft", "known_error": "On metals of V to Ni other than oxides and halides in our tests, it told rightly whether a magnet has a net moment or is an antiferromagnet in 82 of 96, made strong magnets' net moments 14% too large on average, and gave moments to 13 of 22 that have no magnetic order. Its competing phases and elements may have used any of our builds. Put on one zero, their energies agreed within 0.13 meV per atom in nine of ten, but about one magnetic run in fifty ended in another state."}, "notes": ["The moments are spins alone, and a site's is that within a sphere whose radius is about 0.4 of its atom's shortest bond.", "A label such as Mn1 counts that element's sites, in the structure's order.", "The values with spin–orbit coupling rest on a further run, with no atom moved and the spins started along c. All the others leave it out.", "Moments that are too large can reverse the polarisation's sign, as they do in iron.", "In our tests r²SCAN made most magnetic metals' net moments too large, a few by over half. A weak moment can be several times too large, and even a large one may not be real.", "r²SCAN's large moments on Mn made several metals' volumes over 5% too large in our tests."], "caution": "Some of these results are doubtful; see the notes after them.", "structure": {"cell": {"a": 3.815, "c": 7.765}, "sites": [["Mn", "1a", 0, 0, 0], ["Mn", "1b", 0, 0, 0.5], ["Mn", "4i", 0, 0.5, 0.2459], ["Ru", "1c", 0.5, 0.5, 0], ["Pt", "1d", 0.5, 0.5, 0.5]], "relaxed_in": "r²SCAN", "starting_structure": "a calculated one from the Alexandria database"}, "values": {"magnetic_order": "ferrimagnetic", "kind_of_order_is_decided_in_this_method": true, "net_moment_μB_per_formula_unit": 7.55, "magnetisation_T": 0.78, "site_moments_μB": {"Mn1": 3.63, "Mn2": 3.77, "Mn3": [3.7, -3.78], "Ru": 0.2, "Pt": 0.13}, "spin_polarisation_at_fermi_level_percent": -38, "with_spin_orbit": {"sizes_of_spin_moments_μB": {"Mn": {"from": 3.64, "to": 3.78}, "Ru": 0.21}, "net_spin_moment_μB_per_formula_unit": 7.6}, "without_it_on_the_same_k_points": {"sizes_of_spin_moments_μB": {"Mn": {"from": 3.64, "to": 3.79}, "Ru": 0.21}, "net_spin_moment_μB_per_formula_unit": 7.62}, "list_of_orders": [{"order": "the ground state's order (spins opposed in all of the Mn3–Mn3 pairs at 2.70 Å, half of the Mn1–Mn3 pairs at 2.70 Å, none of the Mn3–Mn3 pairs at 3.82 Å and none of the Mn1–Mn2 pairs at 3.88 Å)", "energy_meV_per_magnetic_atom": -380}, {"order": "spins opposed in none of the Mn3–Mn3 pairs at 2.70 Å, all of the Mn1–Mn3 pairs at 2.70 Å, none of the Mn3–Mn3 pairs at 3.82 Å and none of the Mn1–Mn2 pairs at 3.88 Å", "energy_meV_per_magnetic_atom": -365}, {"order": "spins opposed in half of the Mn3–Mn3 pairs at 2.70 Å, 3/4 of the Mn1–Mn3 pairs at 2.70 Å, 1/10 of the Mn3–Mn3 pairs at 3.82 Å and half of the Mn1–Mn2 pairs at 3.88 Å", "energy_meV_per_magnetic_atom": -361}, {"order": "parallel spins", "energy_meV_per_magnetic_atom": 0}]}, "ground_state": {"method": "r²SCAN", "program": "dft", "energy_above_hull_meV_per_atom": 9}, "notes_on_the_results": {"notes": ["By their coarse meshes of k-points, the list's energies can be several meV off.", "The polarisation is averaged over about 0.1 eV, and is negative since it favours the minority spin.", "Spins are opposed in all of the Mn3–Mn3 pairs at 2.70 Å and in half of the Mn1–Mn3 pairs at 2.70 Å.", "This is the lowest state found from 34 collinear starts. The list's distances and energies, per Mn, are from rougher runs with fewer k-points, on one structure close to the final one. With the two compared states relaxed and with the full k-points, this state lies 333 meV per Mn below parallel spins. The list leaves out further states, from −350 up.", "By our own fit to the orders' energies, the couplings compete. So a non-collinear order, which this search leaves out, is likely to be lower.", "In its magnetic order, a distortion strains the crystal by up to 1.8%, which is averaged out in the structure that is given."]}}